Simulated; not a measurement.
{"material": "amorphous Er₂Mg₂O₅ on GaN", "family": "amorphous insulators on GaN and silicon carbide", "design": {"channel": "GaN", "host": "Mg", "guest": "Er", "share": 0.5, "nitrogen": 0}, "what": "one periodic stack of amorphous Er₂Mg₂O₅ and GaN(0001), with two interfaces", "formula": "Er26Ga120Mg26H18N120O74", "method": "Quenched from the melt with the learned potential PET-MAD, and partly relaxed in r²SCAN (our DFT code) with the channel's inner planes held. The barriers use this stack's line-up, HSE06 edges for the channel, and dielectric-dependent PBE0 edges for the vibrating glass. The channel is two mirrored halves, whose backs are capped with hydrogen and face each other across a gap.", "check_against_measurements": {"summary": "Barriers for holes were compared with 18 photoemission values from three groups, mostly of simple oxides on GaN. A change of insulator within one group's values was 0.63 eV off, against 1.03 eV for predicting no change, but among the metal oxides alone it was hardly better than predicting no change. Barriers for electrons failed the same check (1.6 eV off, no better than no change), and oxynitrides, the interface's own dipole and the other properties are unchecked.", "properties": {"barrier for holes": {"bar": "missed, with an error in a change of 0.63 eV, where 0.5 was allowed and predicting no change gives 1.03", "least_change_taken_as_resolved": "0.65 eV"}}, "failed": {"barrier for electrons": "an error in a change of 1.63 eV, against a bar of 0.50 and 1.60 for predicting no change"}}, "known_limit": "Against 12 measured cases on GaN and SiC, ten of this method's conduction edges were within about 0.8 eV, as often high as low. MgO's was about 3 eV too low, and that of an oxide of Al and Ti 1.5 eV too high. So a change in the barrier for electrons between insulators was no better than predicting none. Where our DFT code holds a lanthanide's 4f shell in the core, it uses pslibrary's PAW files with an added f projector. That projector was set by agreement with VASP, so a repeat in VASP isn't wholly independent.", "caveats": ["The learned potential treated Er as Y. DFT has Er with its 4f shell in the core, so the edges leave out any 4f levels.", "By our own rule, a cell is partly crystallised if its cations' strongest Bragg peak is over half a perfect crystal's. Glassy ones have 0.15 to 0.4 of it, and some lie between.", "The hybrid's gaps of these glasses can miss those of real films by about 2 eV either way. Silica's is 9.9 eV against a measured 8.9 (Afanas'ev and Stesmans, 2000), and MgO's barriers on GaN are 2.3 eV for holes and 0.1 for electrons, against a measured 1.2 and 2.8 (Supardan and colleagues, 2019)."], "against_photoemission": "This very pair wasn't compared. In the check's MgO on GaN, the insulator's conduction edge over the channel's valence edge is 2.91 eV below one group's measured value, and the barrier for holes is 1.12 eV above one group's measured value. This design may miss by another amount.", "quench_ps": 13.8, "partly_crystallised": false, "strongest_bragg_peak_of_the_cations": 0.44, "barriers_ev": {"electrons": 1.068, "holes": 1.469}, "r2scan_gap_at_one_k_point_ev": 2.373, "largest_force_left_ev_angstrom": 0.037, "structure_from_learned_potential": {"lattice_angstrom": [[9.567, 5.524, 0.0], [-9.567, 5.524, 0.0], [0.0, 0.0, 47.069]], "sites_fractional": [["Ga", 0.9964, 0.4991, 0.5967], ["Ga", 0.1636, 0.8313, 0.5975], ["Ga", 0.0009, 0.9997, 0.5972], ["Ga", 0.1628, 0.3308, 0.5951], ["Ga", 0.3273, 0.6632, 0.5965], ["Ga", 0.3332, 0.1698, 0.5962], ["Ga", 0.4986, 0.497, 0.5953], ["Ga", 0.6691, 0.8349, 0.5965], ["Ga", 0.4974, 0.9996, 0.5881], ["Ga", 0.6633, 0.3366, 0.5963], ["Ga", 0.8343, 0.6687, 0.5965], ["Ga", 0.8312, 0.1639, 0.5968], ["N", 0.1636, 0.6657, 0.5828], ["N", 0.3301, 0.9994, 0.5826], ["N", 0.1647, 0.1652, 0.582], ["N", 0.3315, 0.4989, 0.5823], ["N", 0.4983, 0.8315, 0.5829], ["N", 0.4983, 0.3322, 0.5813], ["N", 0.6655, 0.6669, 0.5827], ["N", 0.8334, 0.0001, 0.5826], ["N", 0.6658, 0.1679, 0.5828], ["N", 0.8323, 0.5008, 0.5824], ["N", 0.0001, 0.8342, 0.5825], ["N", 0.9953, 0.3319, 0.5827], ["Ga", 0.1659, 0.6665, 0.5414], ["Ga", 0.3303, 0.9998, 0.5403], ["Ga", 0.1659, 0.1662, 0.541], ["Ga", 0.3332, 0.4995, 0.541], ["Ga", 0.4999, 0.8308, 0.5403], ["Ga", 0.4998, 0.3332, 0.5406], ["Ga", 0.6669, 0.6664, 0.5412], ["Ga", 0.834, 0.0001, 0.5412], ["Ga", 0.669, 0.1692, 0.5403], ["Ga", 0.8338, 0.5008, 0.5412], ["Ga", 0.9998, 0.8336, 0.5413], ["Ga", 0.9996, 0.3336, 0.5411], ["N", 0.0, 0.5, 0.5273], ["N", 0.1667, 0.8333, 0.5273], ["N", 0.0, 0.0, 0.5273], ["N", 0.1667, 0.3333, 0.5273], ["N", 0.3333, 0.6667, 0.5273], ["N", 0.3333, 0.1667, 0.5273], ["N", 0.5, 0.5, 0.5273], ["N", 0.6667, 0.8333, 0.5273], ["N", 0.5, 0.0, 0.5273], ["N", 0.6667, 0.3333, 0.5273], ["N", 0.8333, 0.6667, 0.5273], ["N", 0.8333, 0.1667, 0.5273], ["Ga", 0.0, 0.5, 0.4857], ["Ga", 0.1667, 0.8333, 0.4857], ["Ga", 0.0, 0.0, 0.4857], ["Ga", 0.1667, 0.3333, 0.4857], ["Ga", 0.3333, 0.6667, 0.4857], ["Ga", 0.3333, 0.1667, 0.4857], ["Ga", 0.5, 0.5, 0.4857], ["Ga", 0.6667, 0.8333, 0.4857], ["Ga", 0.5, 0.0, 0.4857], ["Ga", 0.6667, 0.3333, 0.4857], ["Ga", 0.8333, 0.6667, 0.4857], ["Ga", 0.8333, 0.1667, 0.4857], ["N", 0.1667, 0.6667, 0.4721], ["N", 0.3333, 1.0, 0.4721], ["N", 0.1667, 0.1667, 0.4721], ["N", 0.3333, 0.5, 0.4721], ["N", 0.5, 0.8333, 0.4721], ["N", 0.5, 0.3333, 0.4721], ["N", 0.6667, 0.6667, 0.4721], ["N", 0.8333, 1.0, 0.4721], ["N", 0.6667, 0.1667, 0.4721], ["N", 0.8333, 0.5, 0.4721], ["N", 0.0, 0.8333, 0.4721], ["N", 1.0, 0.3333, 0.4721], ["Ga", 0.1667, 0.6667, 0.4306], ["Ga", 0.3333, 1.0, 0.4306], ["Ga", 0.1667, 0.1667, 0.4306], ["Ga", 0.3333, 0.5, 0.4306], ["Ga", 0.5, 0.8333, 0.4306], ["Ga", 0.5, 0.3333, 0.4306], ["Ga", 0.6667, 0.6667, 0.4306], ["Ga", 0.8333, 1.0, 0.4306], ["Ga", 0.6667, 0.1667, 0.4306], ["Ga", 0.8333, 0.5, 0.4306], ["Ga", 0.0, 0.8333, 0.4306], ["Ga", 1.0, 0.3333, 0.4306], ["N", 0.0, 0.5, 0.417], ["N", 0.1667, 0.8333, 0.417], ["N", 0.0, 0.0, 0.417], ["N", 0.1667, 0.3333, 0.417], ["N", 0.3333, 0.6667, 0.417], ["N", 0.3333, 0.1667, 0.417], ["N", 0.5, 0.5, 0.417], ["N", 0.6667, 0.8333, 0.417], ["N", 0.5, 0.0, 0.417], ["N", 0.6667, 0.3333, 0.417], ["N", 0.8333, 0.6667, 0.417], ["N", 0.8333, 0.1667, 0.417], ["Ga", 0.0, 0.5, 0.3754], ["Ga", 0.1667, 0.8333, 0.3754], ["Ga", 0.0, 0.0, 0.3754], ["Ga", 0.1667, 0.3333, 0.3754], ["Ga", 0.3333, 0.6667, 0.3754], ["Ga", 0.3333, 0.1667, 0.3754], ["Ga", 0.5, 0.5, 0.3754], ["Ga", 0.6667, 0.8333, 0.3754], ["Ga", 0.5, 0.0, 0.3754], ["Ga", 0.6667, 0.3333, 0.3754], ["Ga", 0.8333, 0.6667, 0.3754], ["Ga", 0.8333, 0.1667, 0.3754], ["N", 0.1667, 0.6667, 0.3618], ["N", 0.3333, 1.0, 0.3618], ["N", 0.1667, 0.1667, 0.3618], ["N", 0.3333, 0.5, 0.3618], ["N", 0.5, 0.8333, 0.3618], ["N", 0.5, 0.3333, 0.3618], ["N", 0.6667, 0.6667, 0.3618], ["N", 0.8333, 1.0, 0.3618], ["N", 0.6667, 0.1667, 0.3618], ["N", 0.8333, 0.5, 0.3618], ["N", 0.0, 0.8333, 0.3618], ["N", 1.0, 0.3333, 0.3618], ["H", 0.3333, 1.0, 0.3401], ["H", 0.1667, 0.1667, 0.3401], ["H", 0.3333, 0.5, 0.3401], ["H", 0.5, 0.8333, 0.3401], ["H", 0.6667, 0.6667, 0.3401], ["H", 0.6667, 0.1667, 0.3401], ["H", 0.8333, 0.5, 0.3401], ["H", 0.0, 0.8333, 0.3401], ["H", 1.0, 0.3333, 0.3401], ["Ga", 0.0043, 0.4966, 0.0092], ["Ga", 0.1638, 0.8224, 0.0008], ["Ga", 0.0074, 0.9998, 0.9999], ["Ga", 0.1744, 0.3328, 0.9983], ["Ga", 0.3371, 0.6614, 0.9991], ["Ga", 0.3341, 0.1626, 0.001], ["Ga", 0.5033, 0.4962, 0.9986], ["Ga", 0.6724, 0.8349, 0.0009], ["Ga", 0.4956, 0.9996, 0.9989], ["Ga", 0.669, 0.3301, 0.9973], ["Ga", 0.8376, 0.6664, 0.9999], ["Ga", 0.8333, 0.1663, 0.9993], ["N", 0.173, 0.6618, 0.0154], ["N", 0.3284, 0.9923, 0.0141], ["N", 0.1696, 0.1668, 0.0143], ["N", 0.339, 0.4982, 0.0136], ["N", 0.5022, 0.8335, 0.0126], ["N", 0.5048, 0.3316, 0.0131], ["N", 0.6694, 0.6648, 0.013], ["N", 0.839, 0.0018, 0.0134], ["N", 0.6654, 0.1642, 0.013], ["N", 0.8353, 0.497, 0.0134], ["N", 0.0013, 0.8307, 0.014], ["N", 0.0043, 0.3292, 0.0137], ["Ga", 0.17, 0.6685, 0.0566], ["Ga", 0.3332, 0.9994, 0.0552], ["Ga", 0.1671, 0.1667, 0.0551], ["Ga", 0.3342, 0.4997, 0.0547], ["Ga", 0.5002, 0.8338, 0.0545], ["Ga", 0.5007, 0.3334, 0.0546], ["Ga", 0.6662, 0.666, 0.0548], ["Ga", 0.8344, 0.0003, 0.0549], ["Ga", 0.6661, 0.1664, 0.0545], ["Ga", 0.8309, 0.4993, 0.0558], ["Ga", 0.0002, 0.8336, 0.0552], ["Ga", 0.0008, 0.3299, 0.0559], ["N", 0.0, 0.5, 0.0688], ["N", 0.1667, 0.8333, 0.0688], ["N", 0.0, 0.0, 0.0688], ["N", 0.1667, 0.3333, 0.0688], ["N", 0.3333, 0.6667, 0.0688], ["N", 0.3333, 0.1667, 0.0688], ["N", 0.5, 0.5, 0.0688], ["N", 0.6667, 0.8333, 0.0688], ["N", 0.5, 0.0, 0.0688], ["N", 0.6667, 0.3333, 0.0688], ["N", 0.8333, 0.6667, 0.0688], ["N", 0.8333, 0.1667, 0.0688], ["Ga", 0.0, 0.5, 0.1104], ["Ga", 0.1667, 0.8333, 0.1104], ["Ga", 0.0, 0.0, 0.1104], ["Ga", 0.1667, 0.3333, 0.1104], ["Ga", 0.3333, 0.6667, 0.1104], ["Ga", 0.3333, 0.1667, 0.1104], ["Ga", 0.5, 0.5, 0.1104], ["Ga", 0.6667, 0.8333, 0.1104], ["Ga", 0.5, 0.0, 0.1104], ["Ga", 0.6667, 0.3333, 0.1104], ["Ga", 0.8333, 0.6667, 0.1104], ["Ga", 0.8333, 0.1667, 0.1104], ["N", 0.1667, 0.6667, 0.124], ["N", 0.3333, 1.0, 0.124], ["N", 0.1667, 0.1667, 0.124], ["N", 0.3333, 0.5, 0.124], ["N", 0.5, 0.8333, 0.124], ["N", 0.5, 0.3333, 0.124], ["N", 0.6667, 0.6667, 0.124], ["N", 0.8333, 1.0, 0.124], ["N", 0.6667, 0.1667, 0.124], ["N", 0.8333, 0.5, 0.124], ["N", 0.0, 0.8333, 0.124], ["N", 1.0, 0.3333, 0.124], ["Ga", 0.1667, 0.6667, 0.1655], ["Ga", 0.3333, 1.0, 0.1655], ["Ga", 0.1667, 0.1667, 0.1655], ["Ga", 0.3333, 0.5, 0.1655], ["Ga", 0.5, 0.8333, 0.1655], ["Ga", 0.5, 0.3333, 0.1655], ["Ga", 0.6667, 0.6667, 0.1655], ["Ga", 0.8333, 1.0, 0.1655], ["Ga", 0.6667, 0.1667, 0.1655], ["Ga", 0.8333, 0.5, 0.1655], ["Ga", 0.0, 0.8333, 0.1655], ["Ga", 1.0, 0.3333, 0.1655], ["N", 0.0, 0.5, 0.1791], ["N", 0.1667, 0.8333, 0.1791], ["N", 0.0, 0.0, 0.1791], ["N", 0.1667, 0.3333, 0.1791], ["N", 0.3333, 0.6667, 0.1791], ["N", 0.3333, 0.1667, 0.1791], ["N", 0.5, 0.5, 0.1791], ["N", 0.6667, 0.8333, 0.1791], ["N", 0.5, 0.0, 0.1791], ["N", 0.6667, 0.3333, 0.1791], ["N", 0.8333, 0.6667, 0.1791], ["N", 0.8333, 0.1667, 0.1791], ["Ga", 0.0, 0.5, 0.2207], ["Ga", 0.1667, 0.8333, 0.2207], ["Ga", 0.0, 0.0, 0.2207], ["Ga", 0.1667, 0.3333, 0.2207], ["Ga", 0.3333, 0.6667, 0.2207], ["Ga", 0.3333, 0.1667, 0.2207], ["Ga", 0.5, 0.5, 0.2207], ["Ga", 0.6667, 0.8333, 0.2207], ["Ga", 0.5, 0.0, 0.2207], ["Ga", 0.6667, 0.3333, 0.2207], ["Ga", 0.8333, 0.6667, 0.2207], ["Ga", 0.8333, 0.1667, 0.2207], ["N", 0.1667, 0.6667, 0.2343], ["N", 0.3333, 1.0, 0.2343], ["N", 0.1667, 0.1667, 0.2343], ["N", 0.3333, 0.5, 0.2343], ["N", 0.5, 0.8333, 0.2343], ["N", 0.5, 0.3333, 0.2343], ["N", 0.6667, 0.6667, 0.2343], ["N", 0.8333, 1.0, 0.2343], ["N", 0.6667, 0.1667, 0.2343], ["N", 0.8333, 0.5, 0.2343], ["N", 0.0, 0.8333, 0.2343], ["N", 1.0, 0.3333, 0.2343], ["H", 0.3333, 1.0, 0.256], ["H", 0.1667, 0.1667, 0.256], ["H", 0.3333, 0.5, 0.256], ["H", 0.5, 0.8333, 0.256], ["H", 0.6667, 0.6667, 0.256], ["H", 0.6667, 0.1667, 0.256], ["H", 0.8333, 0.5, 0.256], ["H", 0.0, 0.8333, 0.256], ["H", 1.0, 0.3333, 0.256], ["O", 0.3363, 0.5197, 0.7915], ["Mg", 0.8295, 0.4351, 0.7864], ["O", 0.6486, 0.4556, 0.7898], ["O", 0.8207, 0.3808, 0.7454], ["O", 0.7049, 0.5523, 0.9003], ["Er", 0.5058, 0.8412, 0.9393], ["O", 0.8797, 0.0985, 0.796], ["Er", 0.971, 0.5953, 0.9376], ["O", 0.1736, 0.8768, 0.7475], ["O", 0.6885, 0.8462, 0.9612], ["Er", 0.804, 0.3209, 0.662], ["O", 0.2078, 0.5792, 0.8508], ["O", 0.8367, 0.1797, 0.9608], ["O", 0.2975, 0.7161, 0.7579], ["Er", 0.7514, 0.4183, 0.8759], ["Er", 0.1599, 0.4882, 0.6629], ["Er", 0.9424, 0.8028, 0.8771], ["O", 0.025, 0.0093, 0.961], ["O", 0.8089, 0.8459, 0.8443], ["Er", 0.3218, 0.0805, 0.7666], ["O", 0.4814, 0.5981, 0.8492], ["O", 0.5037, 0.807, 0.6938], ["Mg", 0.4893, 0.4814, 0.7762], ["Mg", 0.3498, 0.4966, 0.9398], ["Mg", 0.1903, 0.9854, 0.8251], ["O", 0.8204, 0.1541, 0.6363], ["Er", 0.692, 0.6766, 0.9354], ["Mg", 0.1828, 0.5233, 0.7713], ["Er", 0.4888, 0.295, 0.9327], ["O", 0.0373, 0.5571, 0.7915], ["Mg", 0.6735, 0.5112, 0.6549], ["O", 0.5419, 0.9418, 0.8546], ["Mg", 0.744, 0.9395, 0.8755], ["O", 0.4966, 0.6694, 0.9089], ["Er", 0.0017, 0.6737, 0.6641], ["O", 0.3232, 0.6524, 0.6353], ["O", 0.3354, 0.989, 0.6929], ["O", 0.3312, 0.177, 0.6345], ["Mg", 0.9443, 0.2573, 0.8886], ["O", 0.6628, 0.1578, 0.6899], ["O", 0.2188, 0.8252, 0.8174], ["O", 0.2749, 0.1071, 0.9106], ["O", 0.3271, 0.2787, 0.7635], ["O", 0.0057, 0.8465, 0.686], ["Mg", 0.9935, 0.1595, 0.6542], ["O", 0.5134, 0.4949, 0.9588], ["Mg", 0.8466, 0.839, 0.6592], ["Mg", 0.1799, 0.1736, 0.9423], ["Er", 0.3084, 0.8077, 0.7147], ["O", 0.8951, 0.6129, 0.8476], ["Mg", 0.9901, 0.4187, 0.7211], ["O", 0.8947, 0.3881, 0.907], ["Mg", 0.4254, 0.954, 0.8228], ["O", 0.9983, 0.0002, 0.6363], ["Er", 0.6909, 0.1212, 0.7641], ["O", 0.7213, 0.2524, 0.8072], ["O", 0.3297, 0.1521, 0.9624], ["O", 0.1622, 0.8341, 0.6362], ["O", 0.8123, 0.4979, 0.6859], ["O", 0.8332, 0.7397, 0.7409], ["O", 0.0507, 0.1831, 0.9075], ["O", 0.5157, 0.5702, 0.7385], ["Er", 0.3405, 0.3693, 0.7189], ["Er", 0.8547, 0.8996, 0.7767], ["O", 0.0981, 0.9991, 0.8582], ["O", 0.8365, 0.6742, 0.6356], ["Mg", 0.0026, 0.1468, 0.7101], ["O", 0.1353, 0.7602, 0.9638], ["O", 0.5129, 0.3341, 0.7099], ["O", 0.6792, 0.3357, 0.9583], ["O", 0.8591, 0.126, 0.8572], ["Er", 0.1129, 0.2191, 0.781], ["Mg", 0.5189, 0.5159, 0.8824], ["Mg", 0.5446, 0.0422, 0.8895], ["O", 0.4638, 0.9892, 0.9601], ["Mg", 0.0206, 0.8811, 0.7266], ["O", 0.5997, 0.2295, 0.9015], ["O", 0.0152, 0.05, 0.7438], ["O", 0.6528, 0.7095, 0.7912], ["Mg", 0.9773, 0.0628, 0.8344], ["O", 0.0596, 0.7555, 0.9082], ["O", 0.4977, 0.0879, 0.7462], ["Er", 0.3957, 0.7219, 0.8726], ["O", 0.6814, 0.9181, 0.7514], ["O", 0.3455, 0.6536, 0.9603], ["O", 0.1755, 0.1902, 0.6868], ["Mg", 0.7344, 0.093, 0.8245], ["O", 0.3351, 0.4764, 0.681], ["O", 0.5788, 0.4044, 0.8499], ["Er", 0.6716, 0.7717, 0.7182], ["O", 0.8175, 0.8577, 0.9051], ["Er", 0.7162, 0.4977, 0.726], ["Mg", 0.1563, 0.751, 0.7779], ["Mg", 0.5646, 0.2908, 0.8159], ["O", 0.0748, 0.0091, 0.7976], ["O", 0.1667, 0.2664, 0.833], ["O", 0.1245, 0.6129, 0.6975], ["Mg", 0.7359, 0.2292, 0.933], ["O", 0.9939, 0.4953, 0.6365], ["O", 0.3899, 0.1084, 0.8124], ["O", 0.6672, 0.3495, 0.6346], ["Er", 0.6646, 0.9906, 0.669], ["O", 0.1518, 0.3212, 0.6343], ["O", 0.6969, 0.0343, 0.9104], ["Mg", 0.0802, 0.6303, 0.8322], ["O", 0.1056, 0.3609, 0.7455], ["O", 0.8398, 0.6524, 0.9609], ["O", 0.8387, 0.9871, 0.6874], ["Er", 0.4975, 0.6568, 0.6584], ["O", 0.9828, 0.3013, 0.6872], ["O", 0.6774, 0.6606, 0.6811], ["O", 0.382, 0.8698, 0.9048], ["O", 0.3719, 0.3818, 0.9064], ["O", 0.4976, 0.4848, 0.6346], ["O", 0.1956, 0.3389, 0.9602], ["Er", 0.8718, 0.0315, 0.9368], ["Mg", 0.5032, 0.1535, 0.7063], ["Er", 0.6855, 0.6228, 0.8285], ["O", 0.6689, 0.8408, 0.6358], ["Er", 0.196, 0.0154, 0.6638], ["O", 0.5645, 0.9631, 0.7973], ["Mg", 0.318, 0.3276, 0.6526], ["Er", 0.2551, 0.9284, 0.933], ["Mg", 0.2867, 0.4738, 0.8315], ["Er", 0.4976, 0.7607, 0.7785], ["Er", 0.2153, 0.2067, 0.8788]]}, "structure_after_r2scan": {"lattice_angstrom": [[9.567, 5.524, 0.0], [-9.567, 5.524, 0.0], [0.0, 0.0, 47.069]], "sites_fractional": [["Ga", 0.9971, 0.5016, 0.597], ["Ga", 0.1642, 0.8342, 0.598], ["Ga", 0.0009, 0.0017, 0.5977], ["Ga", 0.1628, 0.3332, 0.5956], ["Ga", 0.3278, 0.6648, 0.5969], ["Ga", 0.333, 0.1718, 0.5969], ["Ga", 0.4986, 0.4993, 0.5958], ["Ga", 0.6689, 0.8365, 0.597], ["Ga", 0.4977, 0.0012, 0.5885], ["Ga", 0.6639, 0.3388, 0.5963], ["Ga", 0.8346, 0.6709, 0.5967], ["Ga", 0.8315, 0.1658, 0.5971], ["N", 0.1644, 0.6684, 0.583], ["N", 0.3306, 0.0019, 0.5829], ["N", 0.1647, 0.1675, 0.5823], ["N", 0.3315, 0.5005, 0.5825], ["N", 0.4984, 0.8329, 0.583], ["N", 0.4981, 0.3343, 0.5817], ["N", 0.6656, 0.6689, 0.5829], ["N", 0.8333, 0.0017, 0.5829], ["N", 0.6662, 0.1697, 0.5829], ["N", 0.8332, 0.5034, 0.5825], ["N", 0.0006, 0.8366, 0.5827], ["N", 0.9955, 0.3341, 0.5828], ["Ga", 0.1659, 0.6668, 0.5416], ["Ga", 0.3303, 0.0001, 0.5406], ["Ga", 0.1658, 0.1664, 0.5413], ["Ga", 0.3331, 0.4996, 0.5412], ["Ga", 0.4999, 0.831, 0.5406], ["Ga", 0.4996, 0.3335, 0.5409], ["Ga", 0.6669, 0.6667, 0.5414], ["Ga", 0.8341, 0.0003, 0.5415], ["Ga", 0.6691, 0.1694, 0.5405], ["Ga", 0.834, 0.5013, 0.5413], ["Ga", 0.9998, 0.8339, 0.5416], ["Ga", 0.9997, 0.3339, 0.5414], ["N", 0.0, 0.5, 0.5273], ["N", 0.1667, 0.8333, 0.5273], ["N", 0.0, 0.0, 0.5273], ["N", 0.1667, 0.3333, 0.5273], ["N", 0.3333, 0.6667, 0.5273], ["N", 0.3333, 0.1667, 0.5273], ["N", 0.5, 0.5, 0.5273], ["N", 0.6667, 0.8333, 0.5273], ["N", 0.5, 0.0, 0.5273], ["N", 0.6667, 0.3333, 0.5273], ["N", 0.8333, 0.6667, 0.5273], ["N", 0.8333, 0.1667, 0.5273], ["Ga", 0.0, 0.5, 0.4857], ["Ga", 0.1667, 0.8333, 0.4857], ["Ga", 0.0, 0.0, 0.4857], ["Ga", 0.1667, 0.3333, 0.4857], ["Ga", 0.3333, 0.6667, 0.4857], ["Ga", 0.3333, 0.1667, 0.4857], ["Ga", 0.5, 0.5, 0.4857], ["Ga", 0.6667, 0.8333, 0.4857], ["Ga", 0.5, 0.0, 0.4857], ["Ga", 0.6667, 0.3333, 0.4857], ["Ga", 0.8333, 0.6667, 0.4857], ["Ga", 0.8333, 0.1667, 0.4857], ["N", 0.1667, 0.6667, 0.4721], ["N", 0.3333, 1.0, 0.4721], ["N", 0.1667, 0.1667, 0.4721], ["N", 0.3333, 0.5, 0.4721], ["N", 0.5, 0.8333, 0.4721], ["N", 0.5, 0.3333, 0.4721], ["N", 0.6667, 0.6667, 0.4721], ["N", 0.8333, 1.0, 0.4721], ["N", 0.6667, 0.1667, 0.4721], ["N", 0.8333, 0.5, 0.4721], ["N", 0.0, 0.8333, 0.4721], ["N", 1.0, 0.3333, 0.4721], ["Ga", 0.1667, 0.6667, 0.4306], ["Ga", 0.3333, 1.0, 0.4306], ["Ga", 0.1667, 0.1667, 0.4306], ["Ga", 0.3333, 0.5, 0.4306], ["Ga", 0.5, 0.8333, 0.4306], ["Ga", 0.5, 0.3333, 0.4306], ["Ga", 0.6667, 0.6667, 0.4306], ["Ga", 0.8333, 1.0, 0.4306], ["Ga", 0.6667, 0.1667, 0.4306], ["Ga", 0.8333, 0.5, 0.4306], ["Ga", 0.0, 0.8333, 0.4306], ["Ga", 1.0, 0.3333, 0.4306], ["N", 0.0, 0.5, 0.417], ["N", 0.1667, 0.8333, 0.417], ["N", 0.0, 0.0, 0.417], ["N", 0.1667, 0.3333, 0.417], ["N", 0.3333, 0.6667, 0.417], ["N", 0.3333, 0.1667, 0.417], ["N", 0.5, 0.5, 0.417], ["N", 0.6667, 0.8333, 0.417], ["N", 0.5, 0.0, 0.417], ["N", 0.6667, 0.3333, 0.417], ["N", 0.8333, 0.6667, 0.417], ["N", 0.8333, 0.1667, 0.417], ["Ga", 0.0, 0.5, 0.3754], ["Ga", 0.1667, 0.8333, 0.3754], ["Ga", 0.0, 0.0, 0.3754], ["Ga", 0.1667, 0.3333, 0.3754], ["Ga", 0.3333, 0.6667, 0.3754], ["Ga", 0.3333, 0.1667, 0.3754], ["Ga", 0.5, 0.5, 0.3754], ["Ga", 0.6667, 0.8333, 0.3754], ["Ga", 0.5, 0.0, 0.3754], ["Ga", 0.6667, 0.3333, 0.3754], ["Ga", 0.8333, 0.6667, 0.3754], ["Ga", 0.8333, 0.1667, 0.3754], ["N", 0.1667, 0.6667, 0.3618], ["N", 0.3333, 1.0, 0.3618], ["N", 0.1667, 0.1667, 0.3618], ["N", 0.3333, 0.5, 0.3618], ["N", 0.5, 0.8333, 0.3618], ["N", 0.5, 0.3333, 0.3618], ["N", 0.6667, 0.6667, 0.3618], ["N", 0.8333, 1.0, 0.3618], ["N", 0.6667, 0.1667, 0.3618], ["N", 0.8333, 0.5, 0.3618], ["N", 0.0, 0.8333, 0.3618], ["N", 1.0, 0.3333, 0.3618], ["H", 0.3333, 1.0, 0.3401], ["H", 0.1667, 0.1667, 0.3401], ["H", 0.3333, 0.5, 0.3401], ["H", 0.5, 0.8333, 0.3401], ["H", 0.6667, 0.6667, 0.3401], ["H", 0.6667, 0.1667, 0.3401], ["H", 0.8333, 0.5, 0.3401], ["H", 0.0, 0.8333, 0.3401], ["H", 1.0, 0.3333, 0.3401], ["Ga", 0.0029, 0.4979, 0.0087], ["Ga", 0.1638, 0.825, 0.0003], ["Ga", 0.0064, 0.0018, 0.9997], ["Ga", 0.1728, 0.3341, 0.9985], ["Ga", 0.3366, 0.6633, 0.9989], ["Ga", 0.3335, 0.1644, 0.0001], ["Ga", 0.5016, 0.4973, 0.9983], ["Ga", 0.6709, 0.8363, 0.0005], ["Ga", 0.4944, 0.0003, 0.9984], ["Ga", 0.6655, 0.3302, 0.9974], ["Ga", 0.8368, 0.6674, 0.9993], ["Ga", 0.8316, 0.167, 0.9991], ["N", 0.1719, 0.6637, 0.0149], ["N", 0.3281, 0.9947, 0.0138], ["N", 0.1694, 0.1682, 0.0141], ["N", 0.3379, 0.4998, 0.0136], ["N", 0.5016, 0.8349, 0.0126], ["N", 0.5027, 0.3329, 0.0131], ["N", 0.6688, 0.6662, 0.0126], ["N", 0.8377, 0.0026, 0.0133], ["N", 0.664, 0.1649, 0.0129], ["N", 0.8337, 0.4979, 0.0131], ["N", 0.0007, 0.8319, 0.0136], ["N", 0.0025, 0.3302, 0.0135], ["Ga", 0.17, 0.6687, 0.0563], ["Ga", 0.3331, 0.9999, 0.0549], ["Ga", 0.1673, 0.1669, 0.0549], ["Ga", 0.3342, 0.4999, 0.0546], ["Ga", 0.5003, 0.8341, 0.0544], ["Ga", 0.5001, 0.3335, 0.0544], ["Ga", 0.6662, 0.6662, 0.0545], ["Ga", 0.8342, 0.0004, 0.0547], ["Ga", 0.6656, 0.1662, 0.0543], ["Ga", 0.8306, 0.4994, 0.0555], ["Ga", 0.0001, 0.8337, 0.0549], ["Ga", 0.0007, 0.3301, 0.0557], ["N", 0.0, 0.5, 0.0688], ["N", 0.1667, 0.8333, 0.0688], ["N", 0.0, 0.0, 0.0688], ["N", 0.1667, 0.3333, 0.0688], ["N", 0.3333, 0.6667, 0.0688], ["N", 0.3333, 0.1667, 0.0688], ["N", 0.5, 0.5, 0.0688], ["N", 0.6667, 0.8333, 0.0688], ["N", 0.5, 0.0, 0.0688], ["N", 0.6667, 0.3333, 0.0688], ["N", 0.8333, 0.6667, 0.0688], ["N", 0.8333, 0.1667, 0.0688], ["Ga", 0.0, 0.5, 0.1104], ["Ga", 0.1667, 0.8333, 0.1104], ["Ga", 0.0, 0.0, 0.1104], ["Ga", 0.1667, 0.3333, 0.1104], ["Ga", 0.3333, 0.6667, 0.1104], ["Ga", 0.3333, 0.1667, 0.1104], ["Ga", 0.5, 0.5, 0.1104], ["Ga", 0.6667, 0.8333, 0.1104], ["Ga", 0.5, 0.0, 0.1104], ["Ga", 0.6667, 0.3333, 0.1104], ["Ga", 0.8333, 0.6667, 0.1104], ["Ga", 0.8333, 0.1667, 0.1104], ["N", 0.1667, 0.6667, 0.124], ["N", 0.3333, 1.0, 0.124], ["N", 0.1667, 0.1667, 0.124], ["N", 0.3333, 0.5, 0.124], ["N", 0.5, 0.8333, 0.124], ["N", 0.5, 0.3333, 0.124], ["N", 0.6667, 0.6667, 0.124], ["N", 0.8333, 1.0, 0.124], ["N", 0.6667, 0.1667, 0.124], ["N", 0.8333, 0.5, 0.124], ["N", 0.0, 0.8333, 0.124], ["N", 1.0, 0.3333, 0.124], ["Ga", 0.1667, 0.6667, 0.1655], ["Ga", 0.3333, 1.0, 0.1655], ["Ga", 0.1667, 0.1667, 0.1655], ["Ga", 0.3333, 0.5, 0.1655], ["Ga", 0.5, 0.8333, 0.1655], ["Ga", 0.5, 0.3333, 0.1655], ["Ga", 0.6667, 0.6667, 0.1655], ["Ga", 0.8333, 1.0, 0.1655], ["Ga", 0.6667, 0.1667, 0.1655], ["Ga", 0.8333, 0.5, 0.1655], ["Ga", 0.0, 0.8333, 0.1655], ["Ga", 1.0, 0.3333, 0.1655], ["N", 0.0, 0.5, 0.1791], ["N", 0.1667, 0.8333, 0.1791], ["N", 0.0, 0.0, 0.1791], ["N", 0.1667, 0.3333, 0.1791], ["N", 0.3333, 0.6667, 0.1791], ["N", 0.3333, 0.1667, 0.1791], ["N", 0.5, 0.5, 0.1791], ["N", 0.6667, 0.8333, 0.1791], ["N", 0.5, 0.0, 0.1791], ["N", 0.6667, 0.3333, 0.1791], ["N", 0.8333, 0.6667, 0.1791], ["N", 0.8333, 0.1667, 0.1791], ["Ga", 0.0, 0.5, 0.2207], ["Ga", 0.1667, 0.8333, 0.2207], ["Ga", 0.0, 0.0, 0.2207], ["Ga", 0.1667, 0.3333, 0.2207], ["Ga", 0.3333, 0.6667, 0.2207], ["Ga", 0.3333, 0.1667, 0.2207], ["Ga", 0.5, 0.5, 0.2207], ["Ga", 0.6667, 0.8333, 0.2207], ["Ga", 0.5, 0.0, 0.2207], ["Ga", 0.6667, 0.3333, 0.2207], ["Ga", 0.8333, 0.6667, 0.2207], ["Ga", 0.8333, 0.1667, 0.2207], ["N", 0.1667, 0.6667, 0.2343], ["N", 0.3333, 1.0, 0.2343], ["N", 0.1667, 0.1667, 0.2343], ["N", 0.3333, 0.5, 0.2343], ["N", 0.5, 0.8333, 0.2343], ["N", 0.5, 0.3333, 0.2343], ["N", 0.6667, 0.6667, 0.2343], ["N", 0.8333, 1.0, 0.2343], ["N", 0.6667, 0.1667, 0.2343], ["N", 0.8333, 0.5, 0.2343], ["N", 0.0, 0.8333, 0.2343], ["N", 1.0, 0.3333, 0.2343], ["H", 0.3333, 1.0, 0.256], ["H", 0.1667, 0.1667, 0.256], ["H", 0.3333, 0.5, 0.256], ["H", 0.5, 0.8333, 0.256], ["H", 0.6667, 0.6667, 0.256], ["H", 0.6667, 0.1667, 0.256], ["H", 0.8333, 0.5, 0.256], ["H", 0.0, 0.8333, 0.256], ["H", 1.0, 0.3333, 0.256], ["O", 0.3305, 0.5279, 0.7912], ["Mg", 0.8191, 0.4416, 0.785], ["O", 0.6412, 0.4652, 0.7915], ["O", 0.8203, 0.4129, 0.7434], ["O", 0.6747, 0.5308, 0.9041], ["Er", 0.5034, 0.8423, 0.9385], ["O", 0.8633, 0.0998, 0.7951], ["Er", 0.9767, 0.6102, 0.9368], ["O", 0.1734, 0.8895, 0.7474], ["O", 0.6846, 0.8475, 0.9607], ["Er", 0.8056, 0.3273, 0.6616], ["O", 0.2092, 0.5949, 0.8505], ["O", 0.8303, 0.1762, 0.9606], ["O", 0.289, 0.7193, 0.7568], ["Er", 0.7429, 0.426, 0.8777], ["Er", 0.1598, 0.495, 0.6632], ["Er", 0.9449, 0.814, 0.8764], ["O", 0.022, 0.0147, 0.9609], ["O", 0.8003, 0.8443, 0.8461], ["Er", 0.3265, 0.0917, 0.7649], ["O", 0.4752, 0.6012, 0.8493], ["O", 0.5034, 0.8151, 0.6933], ["Mg", 0.4841, 0.4885, 0.7763], ["Mg", 0.3454, 0.4991, 0.9399], ["Mg", 0.181, 0.9961, 0.8235], ["O", 0.82, 0.1591, 0.6366], ["Er", 0.6886, 0.6779, 0.9357], ["Mg", 0.1721, 0.5261, 0.7715], ["Er", 0.4878, 0.3036, 0.9315], ["O", 0.0287, 0.564, 0.7917], ["Mg", 0.6737, 0.5161, 0.6549], ["O", 0.5314, 0.9484, 0.8535], ["Mg", 0.7461, 0.9405, 0.8764], ["O", 0.4959, 0.6765, 0.9082], ["Er", 0.0026, 0.6803, 0.6638], ["O", 0.3242, 0.6545, 0.6356], ["O", 0.3321, 0.998, 0.6936], ["O", 0.327, 0.1802, 0.6351], ["Mg", 0.9315, 0.2565, 0.8892], ["O", 0.6591, 0.1633, 0.6874], ["O", 0.2061, 0.8332, 0.8169], ["O", 0.272, 0.1109, 0.9096], ["O", 0.3163, 0.2814, 0.7619], ["O", 0.0054, 0.8506, 0.6861], ["Mg", 0.9952, 0.1656, 0.655], ["O", 0.5108, 0.4983, 0.9586], ["Mg", 0.8459, 0.8436, 0.66], ["Mg", 0.1778, 0.1778, 0.9419], ["Er", 0.3063, 0.8158, 0.7144], ["O", 0.8881, 0.6197, 0.8504], ["Mg", 0.9839, 0.4326, 0.7207], ["O", 0.8912, 0.3964, 0.9077], ["Mg", 0.4119, 0.9573, 0.822], ["O", 0.9977, 0.0054, 0.6368], ["Er", 0.6806, 0.1149, 0.7661], ["O", 0.7089, 0.2509, 0.8051], ["O", 0.3304, 0.1573, 0.9614], ["O", 0.162, 0.8426, 0.6366], ["O", 0.8145, 0.5052, 0.6846], ["O", 0.8266, 0.7511, 0.7404], ["O", 0.0395, 0.1806, 0.9073], ["O", 0.5111, 0.5794, 0.7384], ["Er", 0.3457, 0.3789, 0.7186], ["Er", 0.8421, 0.9029, 0.7767], ["O", 0.0933, 0.0071, 0.8578], ["O", 0.8373, 0.6797, 0.6358], ["Mg", 0.0013, 0.1628, 0.7112], ["O", 0.1381, 0.7679, 0.9629], ["O", 0.5139, 0.3468, 0.7082], ["O", 0.6661, 0.3319, 0.9587], ["O", 0.8493, 0.1272, 0.8571], ["Er", 0.0993, 0.2156, 0.7789], ["Mg", 0.5067, 0.5192, 0.8835], ["Mg", 0.544, 0.0459, 0.8894], ["O", 0.4601, 0.9869, 0.9598], ["Mg", 0.0165, 0.8916, 0.7267], ["O", 0.5961, 0.2316, 0.9017], ["O", 0.0046, 0.0567, 0.7442], ["O", 0.6453, 0.7175, 0.7923], ["Mg", 0.9717, 0.0728, 0.8338], ["O", 0.0597, 0.7693, 0.9082], ["O", 0.5014, 0.1014, 0.7456], ["Er", 0.3967, 0.7308, 0.8718], ["O", 0.6706, 0.9178, 0.7517], ["O", 0.3482, 0.6586, 0.9602], ["O", 0.1724, 0.1955, 0.6872], ["Mg", 0.7198, 0.0912, 0.8253], ["O", 0.333, 0.4836, 0.6814], ["O", 0.5773, 0.4097, 0.8505], ["Er", 0.6661, 0.7807, 0.7182], ["O", 0.8174, 0.8557, 0.906], ["Er", 0.7175, 0.5176, 0.7231], ["Mg", 0.151, 0.7583, 0.7774], ["Mg", 0.5588, 0.2968, 0.8161], ["O", 0.0537, 0.0124, 0.7982], ["O", 0.1602, 0.2722, 0.8338], ["O", 0.1279, 0.626, 0.6962], ["Mg", 0.7323, 0.2347, 0.9337], ["O", 0.9958, 0.5024, 0.6367], ["O", 0.3818, 0.1152, 0.8102], ["O", 0.6688, 0.3547, 0.6344], ["Er", 0.6657, 0.9967, 0.6687], ["O", 0.1515, 0.3287, 0.6348], ["O", 0.6952, 0.0337, 0.91], ["Mg", 0.0733, 0.6383, 0.8325], ["O", 0.0871, 0.3606, 0.746], ["O", 0.8392, 0.6551, 0.9602], ["O", 0.8346, 0.9927, 0.6882], ["Er", 0.496, 0.6619, 0.6594], ["O", 0.9818, 0.3135, 0.687], ["O", 0.6748, 0.6632, 0.6823], ["O", 0.3811, 0.8729, 0.9049], ["O", 0.3577, 0.3822, 0.9068], ["O", 0.4974, 0.4924, 0.6352], ["O", 0.192, 0.3421, 0.9603], ["Er", 0.8671, 0.0302, 0.9368], ["Mg", 0.5056, 0.1639, 0.7056], ["Er", 0.6751, 0.6272, 0.8294], ["O", 0.6653, 0.8432, 0.6363], ["Er", 0.1931, 0.0204, 0.6646], ["O", 0.5471, 0.9581, 0.7964], ["Mg", 0.3172, 0.3334, 0.6532], ["Er", 0.2597, 0.9369, 0.9323], ["Mg", 0.2792, 0.4793, 0.8313], ["Er", 0.4878, 0.7596, 0.7774], ["Er", 0.2051, 0.2089, 0.8792]]}, "definitions": "The barrier for holes is the channel's valence edge less the insulator's, and that for electrons is the insulator's conduction edge less the channel's. By our own rule, the glass's valence edge passes over one filled level for every 20 anions, which in oxides usually puts it 0.2 to 0.7 eV under the highest, and with nitrogen can put it further. Its conduction edge passes over up to as many empty levels that are spread over fewer than ten atoms.", "run_times": ["r²SCAN and HSE06 on the channel's crystal in our DFT code (4 atoms): 11 s on 16 vCPUs (Intel Xeon).", "melt, quench and vibrations of the glass with PET-MAD, 6 runs (108 atoms): 2,392 to 3,002 s each on 4 vCPUs (AMD EPYC).", "r²SCAN relaxation of the glass in our DFT code, 6 runs (108 atoms): 88 to 420 s each on 16 vCPUs (AMD EPYC, Intel Xeon).", "levels of the glass in our DFT code, once with HSE06 and twice with dielectric-dependent PBE0, 6 runs (108 atoms): 273 to 500 s each on 16 vCPUs (AMD EPYC, Intel Xeon).", "melt and quench of the insulator on the channel with PET-MAD, 10 runs (294 atoms): 1,045 to 2,207 s each on 16 vCPUs (AMD EPYC).", "r²SCAN relaxation of the stack in our DFT code, 10 runs (384 atoms): 454 to 1,208 s each on 16 vCPUs (AMD EPYC, Intel Xeon)."]}